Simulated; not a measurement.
{"material": "amorphous Si₀.₇Sc₀.₃O₁.₈₅ on Si", "family": "amorphous insulators on silicon, germanium and other cubic channels", "design": {"channel": "Si", "host": "Si", "guest": "Sc", "share": 0.3, "nitrogen": 0}, "what": "one periodic stack of amorphous Si₀.₇Sc₀.₃O₁.₈₅ and Si(001), with two interfaces", "formula": "Sc14O101Si120", "method": "A stack is periodic, with two abrupt interfaces on Si(001), and has no native oxide, interlayer, hydrogen or fixed charge. The insulator has just enough extra anions to take the electrons of the faces' cut bonds. The insulator was melted and quenched between the faces by the learned potential PET-MAD, with every mass set to 25 u, under restraints that keep the channel whole, its back bonds free of anions, the anions apart and the film unpolarised. Then r²SCAN relaxed it for up to about eight steps at one k-point, with the channel's inner planes held, and lined up the two sides by the potentials at their atoms. The insulator's edges are medians over 6 cells of the glass alone, which PET-MAD quenched and r²SCAN relaxed. They are from PBE0 with 1/ε∞ of exact exchange, in one snapshot of PET-MAD's zero-point and 300 K vibrations. The channel's edges are HSE06's at r²SCAN's lattice, with the valence edge raised as spin–orbit coupling raises r²SCAN's. The code is our DFT code, but for the channel's lattice and spin–orbit shift and the glass's ε∞, which are VASP's.", "check_against_measurements": {"summary": "This method failed its check, against internal photoemission from one group on 12 channels and photoemission from seven groups on silicon. Between channels, a change in the insulator's conduction edge over the channel's valence edge was 0.68 eV off (root mean square), where 0.5 was allowed and predicting no change gives 0.70. A change of insulator was 0.69 eV off for electrons, against 0.64, and 0.87 for holes, against 0.92. Without silica, both were about twice as far off as predicting no change. Against internal photoemission, the conduction edges of insulators other than silica lay 0.5 eV too low on silicon, on average, and 0.5 eV too high on germanium. Barriers for holes were 0.7 eV too high on average, and Al₂O₃'s and HfO₂'s on silicon 0.9 to 2.3 eV too high. Nine of the alloy channels weren't compared, SiGe among them. The channel's gap, which the barrier for electrons subtracts, is unchecked, as are the density, the permittivity and the bonds.", "properties": {}}, "caveats": ["The potential feels no long-range field, and it sets where the ions near the interface end up, and so the interface's dipole. Melting eight pairs again in r²SCAN moved their mean barriers by up to 0.7 eV, and the standard errors leave that out.", "A stack has a gap if r²SCAN gives it over 0.3 eV at its one k-point. The others are averaged in, and the mean is unsound if they are the majority.", "By our own rule, a cell is partly crystallised if its cations' strongest Bragg peak is over half a perfect crystal's. Glassy ones have 0.15 to 0.4 of it, and some lie between.", "The hybrid's gaps of these glasses can miss those of real films by about 2 eV either way. Silica's is 9.9 eV against a measured 8.9 (Afanas'ev and Stesmans, 2000)."], "against_photoemission": "This very pair wasn't compared. In the check's SiO₂ on Si, the insulator's conduction edge over the channel's valence edge is 0.11 eV below the median of 3 series of measurements (whose values span 0.2 eV), and the barrier for holes is 1.13 eV above the median of 5 series of measurements (whose values span 0.5 eV). This design may miss by another amount.", "this_stack": {"electron_barrier_ev": 3.062, "hole_barrier_ev": 4.076, "r2scan_gap_at_one_k_point_ev": 0.587}, "mean_of_all_stacks": {"electron_barrier_ev": 2.413, "hole_barrier_ev": 4.725, "percent_with_a_gap": 80.0}, "partly_crystallised": false, "strongest_bragg_peak_of_the_cations": 0.191, "mean_atom_of_the_channel_faces": {"bonds_to_insulator_anions": 1.938, "bonds_to_insulator_cations": 0.0, "bonds_along_the_face": 0.125, "share_with_under_four_bonds": 0.0}, "largest_force_left_ev_angstrom": 0.164, "quench_ps": 13.8, "structure_from_learned_potential": {"lattice_angstrom": [[10.88, 0.0, 0.0], [0.0, 10.88, 0.0], [0.0, 0.0, 32.743]], "sites_fractional": [["Si", 0.007, 0.032, 0.4136], ["Si", 0.226, 0.2237, 0.4114], ["Si", 0.9809, 0.4802, 0.4163], ["Si", 0.2924, 0.7946, 0.4114], ["Si", 0.4542, 0.957, 0.4143], ["Si", 0.7756, 0.2704, 0.4122], ["Si", 0.5341, 0.4945, 0.4407], ["Si", 0.7347, 0.7124, 0.4245], ["Si", 0.1241, 0.3764, 0.3733], ["Si", 0.3718, 0.1151, 0.3727], ["Si", 0.12, 0.8775, 0.3767], ["Si", 0.3737, 0.6357, 0.3705], ["Si", 0.6106, 0.381, 0.3791], ["Si", 0.8745, 0.1314, 0.3681], ["Si", 0.6259, 0.8653, 0.3801], ["Si", 0.8717, 0.6226, 0.3756], ["Si", 0.0038, 0.2543, 0.3298], ["Si", 0.244, 0.9958, 0.3316], ["Si", 0.9982, 0.7487, 0.3344], ["Si", 0.2509, 0.5013, 0.3329], ["Si", 0.4987, 0.2493, 0.3343], ["Si", 0.7445, 0.9944, 0.3341], ["Si", 0.507, 0.7523, 0.3323], ["Si", 0.7436, 0.4983, 0.3344], ["Si", 0.125, 0.125, 0.2907], ["Si", 0.375, 0.375, 0.2907], ["Si", 0.125, 0.625, 0.2907], ["Si", 0.375, 0.875, 0.2907], ["Si", 0.625, 0.125, 0.2907], ["Si", 0.875, 0.375, 0.2907], ["Si", 0.625, 0.625, 0.2907], ["Si", 0.875, 0.875, 0.2907], ["Si", 0.0, 0.0, 0.2492], ["Si", 0.25, 0.25, 0.2492], ["Si", 0.0, 0.5, 0.2492], ["Si", 0.25, 0.75, 0.2492], ["Si", 0.5, 0.0, 0.2492], ["Si", 0.75, 0.25, 0.2492], ["Si", 0.5, 0.5, 0.2492], ["Si", 0.75, 0.75, 0.2492], ["Si", 0.125, 0.375, 0.2077], ["Si", 0.375, 0.125, 0.2077], ["Si", 0.125, 0.875, 0.2077], ["Si", 0.375, 0.625, 0.2077], ["Si", 0.625, 0.375, 0.2077], ["Si", 0.875, 0.125, 0.2077], ["Si", 0.625, 0.875, 0.2077], ["Si", 0.875, 0.625, 0.2077], ["Si", 0.0, 0.25, 0.1661], ["Si", 0.25, 0.0, 0.1661], ["Si", 0.0, 0.75, 0.1661], ["Si", 0.25, 0.5, 0.1661], ["Si", 0.5, 0.25, 0.1661], ["Si", 0.75, 0.0, 0.1661], ["Si", 0.5, 0.75, 0.1661], ["Si", 0.75, 0.5, 0.1661], ["Si", 0.125, 0.125, 0.1246], ["Si", 0.375, 0.375, 0.1246], ["Si", 0.125, 0.625, 0.1246], ["Si", 0.375, 0.875, 0.1246], ["Si", 0.625, 0.125, 0.1246], ["Si", 0.875, 0.375, 0.1246], ["Si", 0.625, 0.625, 0.1246], ["Si", 0.875, 0.875, 0.1246], ["Si", 0.9983, 0.9997, 0.0826], ["Si", 0.2489, 0.2539, 0.0827], ["Si", 0.9977, 0.4999, 0.0831], ["Si", 0.2492, 0.7509, 0.0832], ["Si", 0.5018, 0.9991, 0.0832], ["Si", 0.7528, 0.2477, 0.0846], ["Si", 0.4986, 0.5015, 0.0819], ["Si", 0.7488, 0.7495, 0.0808], ["Si", 0.1242, 0.379, 0.0408], ["Si", 0.3767, 0.1282, 0.0432], ["Si", 0.1189, 0.8716, 0.0415], ["Si", 0.3738, 0.6291, 0.0401], ["Si", 0.6273, 0.3698, 0.0441], ["Si", 0.8784, 0.1291, 0.0413], ["Si", 0.6234, 0.8765, 0.0387], ["Si", 0.8693, 0.6158, 0.0396], ["Si", 0.984, 0.2722, 0.9989], ["Si", 0.2619, 0.9897, 0.0051], ["Si", 0.0173, 0.7199, 0.0011], ["Si", 0.2292, 0.5238, 1.0], ["Si", 0.5252, 0.2276, 0.0024], ["Si", 0.7331, 0.0271, 0.0012], ["Si", 0.4668, 0.7807, 0.9984], ["Si", 0.7629, 0.4652, 0.9988], ["O", 0.8362, 0.8604, 0.5739], ["O", 0.451, 0.1781, 0.7841], ["O", 0.7098, 0.7632, 0.9346], ["O", 0.7396, 0.1218, 0.8681], ["O", 0.1244, 0.624, 0.9848], ["Si", 0.7021, 0.7907, 0.7139], ["O", 0.9314, 0.5699, 0.7486], ["O", 0.4129, 0.5007, 0.6807], ["O", 0.4361, 0.0553, 0.717], ["O", 0.925, 0.0077, 0.4545], ["O", 0.1946, 0.0791, 0.745], ["Si", 0.2571, 0.2601, 0.5012], ["O", 0.6305, 0.6477, 0.7188], ["Si", 0.6042, 0.5622, 0.7593], ["O", 0.1937, 0.32, 0.6222], ["O", 0.2966, 0.126, 0.5864], ["Si", 0.8028, 0.0537, 0.7282], ["O", 0.4086, 0.5566, 0.4581], ["O", 0.5324, 0.9404, 0.5386], ["Si", 0.913, 0.7213, 0.7438], ["O", 0.5676, 0.6483, 0.7985], ["O", 0.8662, 0.7197, 0.6951], ["O", 0.4317, 0.8372, 0.675], ["Si", 0.4501, 0.9048, 0.717], ["Sc", 0.6444, 0.3734, 0.9136], ["O", 0.9384, 0.3302, 0.7582], ["Si", 0.9066, 0.5472, 0.5837], ["O", 0.7966, 0.7559, 0.466], ["O", 0.0935, 0.7356, 0.8789], ["O", 0.048, 0.2224, 0.9569], ["O", 0.2735, 0.1346, 0.6645], ["O", 0.6775, 0.4849, 0.9593], ["O", 0.026, 0.4529, 0.5856], ["Si", 0.4446, 0.1965, 0.7347], ["O", 0.7313, 0.4128, 0.6802], ["Sc", 0.8351, 0.823, 0.6364], ["O", 0.7105, 0.4612, 0.7655], ["Sc", 0.7293, 0.3145, 0.7319], ["O", 0.7879, 0.458, 0.5855], ["O", 0.0096, 0.433, 0.665], ["O", 0.0161, 0.1311, 0.8217], ["Sc", 0.5445, 0.3899, 0.6576], ["Si", 0.3049, 0.2178, 0.6246], ["O", 0.2887, 0.2765, 0.4522], ["O", 0.4806, 0.29, 0.9586], ["O", 0.2172, 0.0541, 0.9631], ["O", 0.82, 0.3693, 0.8978], ["O", 0.2577, 0.7442, 0.4567], ["Si", 0.5243, 0.3159, 0.5148], ["Sc", 0.0422, 0.174, 0.7609], ["O", 0.9433, 0.7761, 0.962], ["Si", 0.9413, 0.7321, 0.8728], ["O", 0.0986, 0.4779, 0.7993], ["O", 0.1793, 0.9179, 0.6908], ["Si", 0.1842, 0.063, 0.6941], ["Si", 0.9588, 0.4602, 0.7823], ["O", 0.5845, 0.9448, 0.9052], ["O", 0.7555, 0.1887, 0.453], ["O", 0.3631, 0.887, 0.9936], ["Si", 0.1072, 0.7818, 0.8313], ["O", 0.4803, 0.0031, 0.4611], ["O", 0.8925, 0.6393, 0.6226], ["O", 0.8244, 0.1631, 0.6927], ["O", 0.5611, 0.2629, 0.7124], ["O", 0.6357, 0.6036, 0.4363], ["Sc", 0.8128, 0.0643, 0.8157], ["O", 0.0377, 0.53, 0.4575], ["O", 0.298, 0.4612, 0.9609], ["Si", 0.5668, 0.028, 0.5008], ["O", 0.4376, 0.2774, 0.6288], ["Si", 0.1616, 0.1574, 0.9331], ["Si", 0.4047, 0.0997, 0.8235], ["Sc", 0.5311, 0.8343, 0.7998], ["Sc", 0.8658, 0.5329, 0.6775], ["Sc", 0.5065, 0.7026, 0.6443], ["O", 0.2999, 0.9054, 0.5505], ["O", 0.2381, 0.5879, 0.5175], ["O", 0.9053, 0.0102, 0.6348], ["Sc", 0.0842, 0.5024, 0.5153], ["O", 0.3366, 0.3042, 0.7271], ["O", 0.8045, 0.9752, 0.9606], ["O", 0.5014, 0.1321, 0.8609], ["O", 0.3696, 0.84, 0.7532], ["O", 0.6615, 0.4909, 0.8636], ["O", 0.2575, 0.5351, 0.7454], ["Sc", 0.9218, 0.0275, 0.5706], ["O", 0.5648, 0.1721, 0.5131], ["O", 0.9614, 0.2358, 0.6223], ["O", 0.9236, 0.0364, 0.7573], ["O", 0.6722, 0.7821, 0.6608], ["O", 0.8824, 0.8573, 0.8919], ["O", 0.529, 0.7313, 0.8724], ["O", 0.5668, 0.3841, 0.4722], ["Sc", 0.1915, 0.8794, 0.7499], ["Si", 0.2328, 0.0374, 0.5528], ["Si", 0.1341, 0.0705, 0.8445], ["O", 0.4836, 0.4753, 0.7554], ["O", 0.8688, 0.1255, 0.5237], ["O", 0.2509, 0.1129, 0.51], ["Si", 0.6491, 0.5083, 0.5739], ["O", 0.7827, 0.7754, 0.7602], ["O", 0.1353, 0.3307, 0.5138], ["Si", 0.3684, 0.3607, 0.9327], ["O", 0.0502, 0.1365, 0.6899], ["O", 0.1149, 0.0825, 0.8932], ["O", 0.7221, 0.1279, 0.7626], ["O", 0.33, 0.5244, 0.8258], ["O", 0.4123, 0.9533, 0.8209], ["Si", 0.6174, 0.0362, 0.8671], ["O", 0.4313, 0.7375, 0.5122], ["O", 0.2663, 0.2576, 0.9207], ["O", 0.8785, 0.462, 0.8232], ["O", 0.6682, 0.6308, 0.547], ["O", 0.0364, 0.7933, 0.7495], ["O", 0.7741, 0.9333, 0.7024], ["O", 0.1176, 0.1276, 0.425], ["O", 0.1969, 0.706, 0.8015], ["O", 0.8704, 0.61, 0.8848], ["O", 0.4523, 0.4232, 0.898], ["Si", 0.0527, 0.3605, 0.625], ["O", 0.4641, 0.7683, 0.5921], ["Si", 0.4307, 0.8347, 0.5504], ["O", 0.0918, 0.0116, 0.563], ["Si", 0.3333, 0.6533, 0.4881], ["O", 0.6307, 0.1297, 0.986], ["Si", 0.8189, 0.0814, 0.4808], ["O", 0.5862, 0.8729, 0.7379], ["O", 0.9302, 0.6144, 0.5403], ["O", 0.8753, 0.3694, 0.9873], ["O", 0.8747, 0.3762, 0.4252], ["O", 0.1431, 0.9265, 0.8262], ["Sc", 0.4915, 0.5612, 0.851], ["Si", 0.576, 0.7958, 0.9137], ["O", 0.6602, 0.9513, 0.8269], ["Si", 0.3684, 0.4541, 0.7252], ["Si", 0.9335, 0.1367, 0.6583], ["Sc", 0.7925, 0.7422, 0.5267], ["O", 0.5773, 0.5322, 0.6169], ["O", 0.488, 0.7482, 0.9506], ["O", 0.3782, 0.3214, 0.5221], ["O", 0.9574, 0.7585, 0.8235], ["Si", 0.2259, 0.5556, 0.7937], ["O", 0.5882, 0.3915, 0.551], ["O", 0.7062, 0.9852, 0.489], ["Si", 0.8321, 0.8455, 0.9387], ["Si", 0.8126, 0.4812, 0.8664], ["O", 0.2614, 0.1384, 0.8327]]}, "structure_after_r2scan": {"lattice_angstrom": [[10.88, 0.0, 0.0], [0.0, 10.88, 0.0], [0.0, 0.0, 32.743]], "sites_fractional": [["Si", 0.0065, 0.0308, 0.4129], ["Si", 0.2273, 0.2177, 0.4107], ["Si", 0.9837, 0.4797, 0.4145], ["Si", 0.2916, 0.7998, 0.4131], ["Si", 0.4532, 0.9555, 0.4145], ["Si", 0.7801, 0.2702, 0.4131], ["Si", 0.5376, 0.4901, 0.4397], ["Si", 0.7364, 0.7093, 0.4234], ["Si", 0.1258, 0.3726, 0.374], ["Si", 0.3735, 0.1127, 0.3725], ["Si", 0.1198, 0.8762, 0.3758], ["Si", 0.361, 0.6467, 0.368], ["Si", 0.6131, 0.3778, 0.3787], ["Si", 0.8733, 0.1303, 0.3678], ["Si", 0.6261, 0.8642, 0.3818], ["Si", 0.8732, 0.622, 0.3754], ["Si", 0.0038, 0.2537, 0.3299], ["Si", 0.2446, 0.9957, 0.3313], ["Si", 0.9975, 0.7478, 0.3338], ["Si", 0.2494, 0.4974, 0.3328], ["Si", 0.4984, 0.2482, 0.3342], ["Si", 0.7432, 0.9928, 0.3341], ["Si", 0.5094, 0.7529, 0.3326], ["Si", 0.7449, 0.4978, 0.3342], ["Si", 0.125, 0.125, 0.2907], ["Si", 0.375, 0.375, 0.2907], ["Si", 0.125, 0.625, 0.2907], ["Si", 0.375, 0.875, 0.2907], ["Si", 0.625, 0.125, 0.2907], ["Si", 0.875, 0.375, 0.2907], ["Si", 0.625, 0.625, 0.2907], ["Si", 0.875, 0.875, 0.2907], ["Si", 0.0, 0.0, 0.2492], ["Si", 0.25, 0.25, 0.2492], ["Si", 0.0, 0.5, 0.2492], ["Si", 0.25, 0.75, 0.2492], ["Si", 0.5, 0.0, 0.2492], ["Si", 0.75, 0.25, 0.2492], ["Si", 0.5, 0.5, 0.2492], ["Si", 0.75, 0.75, 0.2492], ["Si", 0.125, 0.375, 0.2077], ["Si", 0.375, 0.125, 0.2077], ["Si", 0.125, 0.875, 0.2077], ["Si", 0.375, 0.625, 0.2077], ["Si", 0.625, 0.375, 0.2077], ["Si", 0.875, 0.125, 0.2077], ["Si", 0.625, 0.875, 0.2077], ["Si", 0.875, 0.625, 0.2077], ["Si", 0.0, 0.25, 0.1661], ["Si", 0.25, 0.0, 0.1661], ["Si", 0.0, 0.75, 0.1661], ["Si", 0.25, 0.5, 0.1661], ["Si", 0.5, 0.25, 0.1661], ["Si", 0.75, 0.0, 0.1661], ["Si", 0.5, 0.75, 0.1661], ["Si", 0.75, 0.5, 0.1661], ["Si", 0.125, 0.125, 0.1246], ["Si", 0.375, 0.375, 0.1246], ["Si", 0.125, 0.625, 0.1246], ["Si", 0.375, 0.875, 0.1246], ["Si", 0.625, 0.125, 0.1246], ["Si", 0.875, 0.375, 0.1246], ["Si", 0.625, 0.625, 0.1246], ["Si", 0.875, 0.875, 0.1246], ["Si", 0.9978, 0.0003, 0.0826], ["Si", 0.2485, 0.2543, 0.0828], ["Si", 0.9979, 0.4997, 0.0835], ["Si", 0.2484, 0.752, 0.0829], ["Si", 0.5005, 0.0002, 0.083], ["Si", 0.7524, 0.2482, 0.0845], ["Si", 0.4979, 0.5024, 0.082], ["Si", 0.7482, 0.7504, 0.0812], ["Si", 0.1239, 0.3793, 0.0408], ["Si", 0.3749, 0.1295, 0.0427], ["Si", 0.1176, 0.8729, 0.0409], ["Si", 0.3733, 0.6301, 0.0396], ["Si", 0.6264, 0.3714, 0.0442], ["Si", 0.8781, 0.1295, 0.0409], ["Si", 0.6219, 0.8764, 0.0386], ["Si", 0.8694, 0.6166, 0.0407], ["Si", 0.9827, 0.2744, 0.999], ["Si", 0.26, 0.9915, 0.0045], ["Si", 0.0148, 0.7204, 0.0016], ["Si", 0.2268, 0.5259, 0.0002], ["Si", 0.525, 0.2293, 0.0026], ["Si", 0.7306, 0.0282, 0.0016], ["Si", 0.4643, 0.7835, 0.998], ["Si", 0.7642, 0.4678, 0.9999], ["O", 0.856, 0.847, 0.5722], ["O", 0.4488, 0.189, 0.7836], ["O", 0.7062, 0.7664, 0.9306], ["O", 0.7374, 0.1222, 0.8667], ["O", 0.1212, 0.6248, 0.9845], ["Si", 0.6875, 0.7973, 0.7133], ["O", 0.9455, 0.5682, 0.7439], ["O", 0.42, 0.5048, 0.68], ["O", 0.4386, 0.0608, 0.7178], ["O", 0.9244, 0.003, 0.4534], ["O", 0.1946, 0.0859, 0.7446], ["Si", 0.2557, 0.2493, 0.5003], ["O", 0.6028, 0.6599, 0.7182], ["Si", 0.5973, 0.5692, 0.7581], ["O", 0.1992, 0.3006, 0.6131], ["O", 0.3264, 0.1066, 0.5869], ["Si", 0.7963, 0.0573, 0.7271], ["O", 0.4092, 0.5574, 0.453], ["O", 0.5354, 0.9319, 0.5377], ["Si", 0.9322, 0.7193, 0.7345], ["O", 0.5644, 0.6516, 0.7985], ["O", 0.9314, 0.7142, 0.6849], ["O", 0.4579, 0.8449, 0.6754], ["Si", 0.4547, 0.9105, 0.7183], ["Sc", 0.6444, 0.3853, 0.9145], ["O", 0.9362, 0.3334, 0.7581], ["Si", 0.9056, 0.5253, 0.5789], ["O", 0.7997, 0.7528, 0.4651], ["O", 0.0961, 0.739, 0.8779], ["O", 0.0465, 0.2259, 0.9565], ["O", 0.2764, 0.1371, 0.6638], ["O", 0.6818, 0.4939, 0.9599], ["O", 0.0253, 0.4328, 0.5811], ["Si", 0.4469, 0.2039, 0.7341], ["O", 0.7444, 0.4169, 0.6798], ["Sc", 0.8544, 0.8036, 0.634], ["O", 0.7104, 0.4752, 0.7623], ["Sc", 0.7356, 0.3235, 0.7317], ["O", 0.7862, 0.4377, 0.5798], ["O", 0.0258, 0.4143, 0.6608], ["O", 0.012, 0.1302, 0.8197], ["Sc", 0.5526, 0.3896, 0.6574], ["Si", 0.3161, 0.2088, 0.6223], ["O", 0.2942, 0.2631, 0.4519], ["O", 0.481, 0.2949, 0.9589], ["O", 0.2131, 0.0547, 0.9624], ["O", 0.8165, 0.3742, 0.8951], ["O", 0.2611, 0.7457, 0.4581], ["Si", 0.5184, 0.3115, 0.5149], ["Sc", 0.0363, 0.1726, 0.7584], ["O", 0.9357, 0.7733, 0.9629], ["Si", 0.9437, 0.7377, 0.8731], ["O", 0.0992, 0.4804, 0.7986], ["O", 0.193, 0.9192, 0.6921], ["Si", 0.1897, 0.0646, 0.6938], ["Si", 0.9599, 0.4656, 0.7809], ["O", 0.5767, 0.9506, 0.9043], ["O", 0.7629, 0.1914, 0.4548], ["O", 0.3612, 0.8898, 0.9919], ["Si", 0.1048, 0.7863, 0.8302], ["O", 0.475, 0.001, 0.4617], ["O", 0.8924, 0.616, 0.6178], ["O", 0.8272, 0.1627, 0.6911], ["O", 0.5653, 0.269, 0.7122], ["O", 0.6391, 0.5992, 0.4363], ["Sc", 0.8108, 0.0651, 0.815], ["O", 0.043, 0.532, 0.4553], ["O", 0.2956, 0.4642, 0.9607], ["Si", 0.5654, 0.0243, 0.5006], ["O", 0.4431, 0.2781, 0.6293], ["Si", 0.1599, 0.1603, 0.9329], ["Si", 0.3995, 0.109, 0.8221], ["Sc", 0.5193, 0.8357, 0.8028], ["Sc", 0.8914, 0.5253, 0.6741], ["Sc", 0.516, 0.6965, 0.6458], ["O", 0.3038, 0.8913, 0.5497], ["O", 0.2447, 0.5744, 0.5149], ["O", 0.9078, 0.9965, 0.6356], ["Sc", 0.0882, 0.4927, 0.5118], ["O", 0.3383, 0.3089, 0.7248], ["O", 0.7987, 0.9748, 0.9605], ["O", 0.4981, 0.1368, 0.8593], ["O", 0.3705, 0.8396, 0.752], ["O", 0.6611, 0.5049, 0.8641], ["O", 0.2582, 0.5396, 0.7441], ["Sc", 0.9333, 0.0183, 0.5712], ["O", 0.5623, 0.1682, 0.5138], ["O", 0.9645, 0.2192, 0.6194], ["O", 0.9183, 0.034, 0.7554], ["O", 0.6944, 0.7651, 0.662], ["O", 0.8869, 0.8624, 0.8931], ["O", 0.5188, 0.7405, 0.8708], ["O", 0.5615, 0.3814, 0.4728], ["Sc", 0.1951, 0.8852, 0.7515], ["Si", 0.2451, 0.0271, 0.5546], ["Si", 0.1315, 0.0756, 0.8435], ["O", 0.4814, 0.4756, 0.7559], ["O", 0.8734, 0.1098, 0.5243], ["O", 0.2519, 0.1035, 0.5117], ["Si", 0.6505, 0.502, 0.5725], ["O", 0.7938, 0.7568, 0.7474], ["O", 0.1307, 0.3189, 0.5095], ["Si", 0.3677, 0.3637, 0.9332], ["O", 0.0517, 0.1295, 0.6886], ["O", 0.1128, 0.0888, 0.8922], ["O", 0.7222, 0.1354, 0.7623], ["O", 0.3297, 0.5269, 0.8247], ["O", 0.402, 0.9626, 0.8186], ["Si", 0.6128, 0.0401, 0.8661], ["O", 0.4378, 0.7238, 0.5126], ["O", 0.2668, 0.2592, 0.921], ["O", 0.8753, 0.4752, 0.8209], ["O", 0.6753, 0.6249, 0.5465], ["O", 0.04, 0.7993, 0.7518], ["O", 0.7565, 0.9393, 0.7021], ["O", 0.1163, 0.1253, 0.4252], ["O", 0.1971, 0.7092, 0.8013], ["O", 0.8743, 0.6142, 0.8847], ["O", 0.4514, 0.4276, 0.8982], ["Si", 0.0595, 0.3417, 0.6197], ["O", 0.4714, 0.761, 0.5928], ["Si", 0.4369, 0.8236, 0.5502], ["O", 0.1065, 0.0108, 0.5698], ["Si", 0.3374, 0.6471, 0.4866], ["O", 0.6286, 0.1306, 0.9859], ["Si", 0.8203, 0.0761, 0.4806], ["O", 0.5867, 0.8793, 0.7429], ["O", 0.9327, 0.5977, 0.5367], ["O", 0.8741, 0.3709, 0.9867], ["O", 0.8761, 0.3783, 0.4252], ["O", 0.1434, 0.9312, 0.8256], ["Sc", 0.4884, 0.5648, 0.8512], ["Si", 0.5704, 0.8014, 0.9125], ["O", 0.6538, 0.9529, 0.8262], ["Si", 0.3699, 0.4586, 0.724], ["Si", 0.935, 0.1263, 0.6572], ["Sc", 0.8024, 0.7326, 0.5251], ["O", 0.5888, 0.53, 0.617], ["O", 0.4867, 0.7506, 0.95], ["O", 0.3726, 0.3139, 0.5225], ["O", 0.9544, 0.7675, 0.8239], ["Si", 0.2258, 0.559, 0.7926], ["O", 0.576, 0.3908, 0.5514], ["O", 0.7032, 0.9847, 0.4865], ["Si", 0.8288, 0.846, 0.9385], ["Si", 0.812, 0.4897, 0.865], ["O", 0.2563, 0.148, 0.8312]]}, "definitions": "The barrier for holes is the channel's valence edge less the insulator's, and that for electrons is the insulator's conduction edge less the channel's. By our own rule, the glass's valence edge passes over one filled level for every 20 anions, which in oxides usually puts it 0.2 to 0.7 eV under the highest, and with nitrogen can put it further. Its conduction edge passes over up to as many empty levels that are spread over fewer than ten atoms.", "run_times": ["r²SCAN and HSE06 on the channel's crystal in our DFT code (8 atoms): 26 s on 16 vCPUs (Intel Xeon).", "melt, quench and vibrations of the glass with PET-MAD, 6 runs (114 atoms): 978 to 2,525 s each on 4 vCPUs (AMD EPYC, Intel Xeon).", "r²SCAN relaxation of the glass in our DFT code, 6 runs (114 atoms): 125 to 663 s each on 16 vCPUs (AMD EPYC, Intel Xeon).", "levels of the glass in our DFT code, once with HSE06 and twice with dielectric-dependent PBE0, 6 runs (114 atoms): 268 to 544 s each on 16 vCPUs (AMD EPYC, Intel Xeon).", "melt and quench of the insulator on the channel with PET-MAD, 10 runs (235 atoms): 844 to 1,925 s each on 16 vCPUs (AMD EPYC, Intel Xeon).", "r²SCAN relaxation of the stack in our DFT code, 10 runs (235 atoms): 101 to 236 s each on 16 vCPUs (AMD EPYC, Intel Xeon)."]}